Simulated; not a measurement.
{"property": "capture of carriers at a defect's level", "host": "zinc-blende GaP", "formula": "GaP", "space_group": "F-43m", "defect": "a vacancy of P", "symbol": "v_P", "level": "(-1/-2)", "series": ["Capture at the levels of v_P in zinc-blende GaP", "Capture at the (-1/-2) level of v_P in zinc-blende GaP, alone and with a neighbouring defect", "Capture at the (-1/-2) level of defects on a site of P in zinc-blende GaP", "Capture at the (-1/-2) level of a vacancy on an anion's site, in several hosts"], "method": "Every value is calculated by DFT, and not measured, in our plane-wave PAW DFT code. Each is under its method's name: the screened hybrid HSE06; DD-r²SCAN, which is r²SCAN with a share of 1/ε∞ = 0.107 of unscreened exact exchange; the middle-range hybrid HISS; or plain r²SCAN, whose gap is too narrow. The cell has 216 sites, on r²SCAN's lattice, with one mean-value k-point and smooth cutoffs centred on 300 eV (HSE06 and HISS) and 360 eV (DD-r²SCAN and r²SCAN). Each charge's start came from a search of many sites, shapes and spins in r²SCAN and HSE06, on an earlier build. HSE06 relaxed those starts. To find two states that a downhill path joins, one charge's structure is then given the other charge and relaxed. Each method relaxed both states at those spins, and followed each along the line through the minima, with closed shells kept unpolarised. Lower electronic states were searched for at both minima's structures, and not at the other points. The points take a looser SCF tolerance than the default, which moved a test's energy by under 0.2 meV. Where the carrier leaves its orbital on the defect, the difference of the two curves is extended as a straight line. Levels have Kumagai and Oba's correction (Phys. Rev. B 89, 195205), and count from that method's own band edges. The ions beyond the cell are added, as a second vibration that a point charge displaces, to the relaxation energies, Huang–Rhys factors, light, barriers and cross-sections. Cross-sections follow Alkauskas, Yan and Van de Walle (Phys. Rev. B 90, 075202), on each method's anharmonic curves. All take HSE06's electron–phonon coupling with the bands within 26 meV of the edge, uncorrected for the cell's charge, and a point charge's Sommerfeld factor at HSE06's harmonic mean mass. That analysis is by our own code. There is no spin–orbit coupling, dispersion term, vibrational entropy or narrowing of the gap by vibrations.", "lab_check": {"result": "This kind missed most of the marks that were set before it was compared with measurements. Only its levels passed. The figures are HSE06's, mostly for Si, Ge and GaN, and no gate oxide or silicon nitride was checked.", "levels": "Passed in HSE06 and DD-r²SCAN, and missed in the other two. 55 of 57 were found, and missed by 0.13 eV on average (10% of the gap), and by up to 0.67. DD-r²SCAN's missed by 0.13, HISS's by 0.18 and r²SCAN's by 0.28. Differences within a host missed by 0.14 eV, which is 90% of their mean size, though those over 0.2 eV had the right sign in 93% of pairs. The only three in oxides (Ga₂O₃ and ZnO) were all about 0.4 eV too shallow (34 to 71% of their depth). HSE06's gaps of GaN and AlN are 8% too narrow, and the other hybrids' 5 to 16% too wide. Oxides' gaps may be further off.", "relaxation_energies": "Missed. 20 were too large by 0.17 eV on average (53% of the measured mean), as an offset and not a factor, and the other hybrids' were larger still. In GaN about 0.07 eV of that comes from how the measured ones are defined. Changes within a host were good to 28%, and those over 0.1 eV had the right sign in 96% of pairs. Ten phonon energies were 37% too low, largely as they leave out the ions beyond the cell.", "light": "Missed. All 16 energies were too low, by 0.45 eV on average (17%; DD-r²SCAN's missed by 12% and HISS's by 11%) and by up to 1.3 in ZnO, though changes over 0.2 eV within a host all had the right sign. Ten widths in GaN were within 11% on average, but their order was unreliable.", "cross_sections": "Missed badly. 30 of 44 got a value. The 16 that release under three times their relaxation energy were off by a median factor of 10, and by up to 10⁵. The other 14 were off by a median factor of about 6,000, and by up to 10¹⁰ or more, nearly all too low, as were all 7 at attractive centres.", "barriers": "Missed. The cross-sections' own had a value for only 11, which missed by 0.02 eV on average, or as much as their size. Of the 16 classical barriers on the curves, 8 were under 0.1 eV, and the rest were 0.12 to 2.3 eV. So a high barrier or a small cross-section here doesn't show that the real capture is slow."}, "known_error": "A random sample, of 69 levels of 25 defects, was repeated in HSE06 in a cell about twice as large, at one k-point. In gaps over 2 eV the levels moved by 0.3% of the gap on average, the relaxation energies by 1.5% of their mean and the barriers by 5% of theirs. In narrower gaps those were 1.3%, 7% and 27%, the last mostly in a few cases. Cross-sections typically moved under twofold, but at worst by over 10⁵ (in Ge). By the later, fuller set of those repeats, about one in nine distances between the minima, and one in seven Huang–Rhys factors, moved by 10% or more. Searching 26 crossings in all coordinates changed their barriers by about 20% of their mean, and lowered 5 by over 0.1 eV. In a small cell, VASP's HSE06 repeated 172 sums of the two relaxation energies to 0.3% of their mean in the wider gaps, and to 0.5% in the narrower. In one more it ended in another electronic state, and was 55% higher. A barrier that rests on an extended curve is rough. Searching 61 defects again, with three times the random moves, found a lower state at 7 of their 183 stable charges (4%).", "definitions": "Q is the mass-weighted distance along the straight line from the higher charge's minimum (x = 0) to the lower's (x = 1). A charge's relaxation energy is its energy at the other's structure above its own minimum. Its phonon energy is from the cell's curvature along Q about that minimum, and its Huang–Rhys factor counts the phonons in its relaxation. A barrier on the curves is the least classical energy at which the two states meet, with the carrier at its band's edge. Tunnelling or a crossing off the line can make a real activation energy far lower, and a repulsive centre's field adds to it. Marcus's is (released − λ)²/4λ, for the mean relaxation energy λ, where the two are within twofold. A capture is inverted if it releases more than the final charge's relaxation energy. Light's energies are vertical ones, between the level and that band's edge. They're given where they lie in the gap and both charges keep the carrier on the defect, and don't show that it glows. A width is at half height, for a Gaussian. It takes one vibration along the line for all those in the cell, and so is narrower than they would give wherever soft and stiff ones both take part. A cross-section is for direct capture by many phonons alone, into one final structure, and is the coefficient over √(3kT/m), with the density-of-states mass. It leaves out capture through excited or hydrogen-like states, other vibrations, Auger capture and light, so a real one can be far larger. The carrier is taken to be in its band, though many oxides trap holes by themselves. A host's atom between the sites, with an empty site beside it, has sometimes just swung aside by about 1 Å, with its bonds whole. A small v is a vacancy.", "notes_with_values_in_HSE06_unless_they_name_another_method": ["Some of these results are doubtful; see the notes after them."], "band_gap_eV": {"HSE06": 2.26, "DD-r²SCAN": 2.35, "HISS": 2.54, "r²SCAN": 1.85}, "level_above_valence_band_eV": {"HSE06": 2.1, "DD-r²SCAN": 2.08, "HISS": 2.4, "r²SCAN": 1.74}, "distance_between_the_minima_u½Å": {"HSE06": 3.44, "DD-r²SCAN": 3.51, "HISS": 3.33, "r²SCAN": 3.48}, "longest_move_of_an_atom_Å": {"HSE06": 0.2, "DD-r²SCAN": 0.2, "HISS": 0.2, "r²SCAN": 0.19}, "part_of_each_relaxation_energy_from_ions_beyond_the_cell_eV": 0.02, "states": [{"charge": -1, "net_spin_μB": 0, "structure_in_HSE06": "A 4-fold site of P is empty. Of the host's other atoms, these have drawn together: Ga–Ga from 3.86 to 2.77 Å and Ga–Ga from 3.86 to 2.79 Å.", "relaxation_energy_eV": {"HSE06": 0.32, "DD-r²SCAN": 0.34, "HISS": 0.31, "r²SCAN": 0.32}, "phonon_energy_meV": {"HSE06": 14, "DD-r²SCAN": 15, "HISS": 15, "r²SCAN": 14}, "Huang_Rhys_factor": {"HSE06": 21.0, "DD-r²SCAN": 22.0, "HISS": 20.0, "r²SCAN": 21.0}}, {"charge": -2, "net_spin_μB": 1, "structure_in_HSE06": "A 4-fold site of P is empty. Of the host's other atoms, these have drawn together: Ga–Ga from 3.86 to 2.86 Å and Ga–Ga from 3.86 to 2.72 Å.", "relaxation_energy_eV": {"HSE06": 0.24, "DD-r²SCAN": 0.24, "HISS": 0.26, "r²SCAN": 0.23}, "phonon_energy_meV": {"HSE06": 13, "DD-r²SCAN": 13, "HISS": 14, "r²SCAN": 13}, "Huang_Rhys_factor": {"HSE06": 17.0, "DD-r²SCAN": 17.0, "HISS": 18.0, "r²SCAN": 16.0}}], "electron_capture": {"reaction": "v_P(-1) + e⁻ → v_P(-2)", "centre": "repulsive", "energy_released_eV": {"HSE06": 0.15, "DD-r²SCAN": 0.27, "HISS": 0.14, "r²SCAN": 0.11}, "barrier_rests_on_an_extended_curve_in": "DD-r²SCAN", "barrier_on_the_curves_eV": {"HSE06": 0.01, "DD-r²SCAN": 0.0, "HISS": 0.02, "r²SCAN": 0.02}, "Marcus's_barrier_eV": {"HSE06": 0.01, "DD-r²SCAN": 0.0, "HISS": 0.02, "r²SCAN": 0.03}, "absorbed_light_that_frees_the_carrier_eV": {"HSE06": 0.47, "DD-r²SCAN": 0.61, "HISS": 0.45, "r²SCAN": 0.42}, "direct_multiphonon_cross_section_at_300_K_cm²": {"HSE06": 2.4e-17, "DD-r²SCAN": 6.2e-17, "HISS": 1.5e-17, "r²SCAN": 1.2e-17}, "its_range_among_the_hybrids_in_decades": 0.6, "in_HSE06": {"coupling_eV_per_u½Å": 0.0042, "coupling_taken_at": "v_P(-2)", "Sommerfeld_factor_at_300_K": 0.027, "coefficient_at_300_K_cm³_per_s": 4.5e-10, "cross_section_cm²": {"150 K": 9.1e-18, "450 K": 3.4e-17}, "its_activation_energy_near_300_K_eV": 0.03}}, "hole_capture": {"reaction": "v_P(-2) + h⁺ → v_P(-1)", "centre": "attractive", "energy_released_eV": {"HSE06": 2.1, "DD-r²SCAN": 2.08, "HISS": 2.4, "r²SCAN": 1.74}, "barrier_rests_on_an_extended_curve_in": "HISS", "barrier_on_the_curves_eV": {"HSE06": "not found, as too few points count", "DD-r²SCAN": "not found, as too few points count", "HISS": "over 2.5", "r²SCAN": "not found, as too few points count"}, "Marcus's_barrier_eV": {"HSE06": "over 2.5", "DD-r²SCAN": "over 2.5", "HISS": "over 2.5", "r²SCAN": 1.99}, "emitted_light_eV": {"HSE06": 1.78, "DD-r²SCAN": 1.75, "HISS": 2.09, "r²SCAN": 1.42}, "its_width_at_0_K_eV": {"HSE06": 0.18, "DD-r²SCAN": 0.18, "HISS": 0.18, "r²SCAN": 0.18}, "absorbed_light_that_frees_the_carrier_eV": {"DD-r²SCAN": 2.33}, "doubts_on_the_cross_section": "The coupling is that of one of several orbitals of nearly the same energy, so the carrier's own may differ. An attractive centre often captures much faster through its hydrogen-like states.", "direct_multiphonon_cross_section_at_300_K_cm²": {"HISS": "under 1e-24"}, "in_HSE06": {"coupling_eV_per_u½Å": 0.0049, "coupling_taken_at": "v_P(-1)", "Sommerfeld_factor_at_300_K": 14.0}}, "agreement_between_methods": {"the_level_lies": {"in the gap's upper half": "HSE06, DD-r²SCAN, HISS and r²SCAN"}, "the_electron's_capture_is": {"not inverted": "HSE06, HISS and r²SCAN", "inverted": "DD-r²SCAN"}, "the_hole's_capture_is": {"inverted": "HSE06, DD-r²SCAN, HISS and r²SCAN"}, "range_of_λ_among_the_hybrids_as_percent_of_its_mean": 4}, "atoms_in_HSE06": {"orbital_that_takes_the_carrier": "By Löwdin's projections at x = 0.5 and one k-point, which can make like atoms differ, it has 20% on Ga1 (mostly s) and 18% on Ga4 (mostly s), and 9% on the half of the atoms that is furthest from the defect.", "bonds_and_near_distances_that_change_most_Å_from_-1_to_-2": ["Ga4–Ga2 3.541 → 3.246", "Ga3–Ga1 3.527 → 3.267", "Ga4–Ga3 3.541 → 3.384", "Ga4–Ga1 2.774 → 2.858", "Ga4–P5 2.384 → 2.456", "Ga2–Ga3 2.785 → 2.718", "Ga1–P3 2.384 → 2.450", "Ga2–P4 2.381 → 2.438", "P2–Ga3 2.385 → 2.438"], "shortest_distances_between_a_vacancy's_neighbours_Å": ["Ga–Ga 2.79 → 2.72 (3.86 in the perfect crystal)", "Ga–Ga 2.77 → 2.86 (3.86 in the perfect crystal)", "Ga–Ga 3.54 → 3.25 (3.86 in the perfect crystal)", "Ga–Ga 3.53 → 3.27 (3.86 in the perfect crystal)", "Ga–Ga 3.53 → 3.40 (3.86 in the perfect crystal)", "Ga–Ga 3.54 → 3.38 (3.86 in the perfect crystal)"], "columns": "atom | place at x = 0, in Å from the defect's middle | move to x = 1, in Å | moments at x = 0 and 1, in μB | Bader charges likewise", "nearest_atoms": ["Ga1 | 1.47 0.98 -0.98 | -0.16 0.10 0.02 | 0.00 0.16 | 0.67 0.58", "Ga2 | -1.47 -0.98 -0.99 | 0.09 -0.03 0.09 | 0.00 0.07 | 0.66 0.65", "Ga3 | -1.47 0.99 0.98 | 0.09 0.02 -0.07 | 0.00 0.06 | 0.66 0.66", "Ga4 | 1.47 -0.98 0.98 | -0.18 -0.08 -0.04 | 0.00 0.15 | 0.66 0.56", "P1 | 0.08 -2.52 2.52 | -0.01 -0.08 0.07 | 0.00 0.06 | -0.95 -0.94", "P2 | -2.77 -0.02 2.70 | 0.05 0.02 -0.03 | 0.00 0.00 | -0.97 -0.97", "P3 | 2.77 -0.03 -2.70 | -0.05 0.05 0.04 | 0.00 0.01 | -0.97 -0.97", "P4 | -2.77 0.02 -2.71 | 0.06 -0.02 0.04 | 0.00 0.00 | -0.97 -0.97", "P5 | 2.77 0.02 2.71 | -0.06 -0.05 -0.05 | 0.00 0.00 | -0.97 -0.97"]}, "curves_in_HSE06": {"columns": "x | Q in u½Å | the cell's energy in eV above its own minimum, of v_P(-1) | of v_P(-2). Brackets mark a point that the curve leaves out, as one charge's electrons are changing their state there or before it, and a dash one that wasn't obtained.", "points": ["-3.01 | -10.35 | 2.593 | –", "-2.19 | -7.54 | 1.395 | –", "-1.42 | -4.90 | 0.596 | –", "-0.68 | -2.35 | 0.139 | (0.523)", "0.00 | 0.00 | 0.000 | 0.217", "0.25 | 0.86 | 0.018 | 0.127", "0.50 | 1.72 | 0.074 | 0.058", "0.75 | 2.58 | 0.166 | 0.015", "1.00 | 3.44 | 0.295 | 0.000", "1.77 | 6.09 | 0.919 | 0.151", "2.52 | 8.67 | (1.726) | (0.583)", "4.03 | 13.86 | – | (1.771)", "4.49 | 15.45 | – | (2.685)"]}, "host_crystal": {"primitive_cell_Å": ["2.7260 -2.7260 0.0000", "-2.7260 0.0000 -2.7260", "2.7260 2.7260 0.0000"], "supercell_matrix": [[-3, -6, -3], [-3, 0, 3], [-3, 0, -3]], "nearest_image_Å": 16.4, "means_over_directions_in_r²SCAN": {"optical_permittivity": 9.38, "static_permittivity": 11.4, "mean_longitudinal_optical_phonon_meV": 49}, "masses_of_one_band_and_valley_in_HSE06": {"electron": {"density_of_states": 0.38, "harmonic_mean": 0.3}, "hole": {"density_of_states": 0.66, "harmonic_mean": 0.23}}}, "notes_on_the_results": {"notes_with_values_in_HSE06_unless_they_name_another_method": ["v_P(-2) is never the lowest charge (a negative U), by at least 0.03 eV: -1 and -3 are equal at 2.07 eV from the valence band's edge.", "In this host bonds that should be equal can come out slightly unequal. "]}, "run_times": ["HSE06 relaxation and search for lower electronic states in our DFT code, 3 runs (215 atoms): 21 to 36 s each on one H100.", "HSE06 in our DFT code: both charges' relaxations, the points of both curves, and the searches for lower electronic states (215 atoms): 213 s on one H100.", "HSE06 relaxation of the perfect supercell, and band edges in the primitive cell, in our DFT code (216 atoms): 12 s on one H100.", "HSE06 electron–phonon couplings with the band edges in our DFT code (215 atoms): 230 s on one H100.", "DD-r²SCAN in our DFT code: both charges' relaxations, the points of both curves, and the searches for lower electronic states (215 atoms): 297 s on one H100.", "DD-r²SCAN relaxation of the perfect supercell, and band edges in the primitive cell, in our DFT code (216 atoms): 23 s on one H200.", "HISS in our DFT code: both charges' relaxations, the points of both curves, and the searches for lower electronic states (215 atoms): 263 s on one H100.", "HISS relaxation of the perfect supercell, and band edges in the primitive cell, in our DFT code (216 atoms): 26 s on one H100.", "r²SCAN in our DFT code: both charges' relaxations, the points of both curves, and the searches for lower electronic states (215 atoms): 1,713 s on 32 vCPUs (AMD EPYC 9755).", "r²SCAN relaxation of the perfect supercell, and band edges in the primitive cell, in our DFT code (216 atoms): 112 s on 32 vCPUs (Intel Xeon)."]}